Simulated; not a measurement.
{"formula": "BiCuPdSe3", "space_group": "P2_12_12_1", "property": "orbital make-up of the electronic states", "method": {"name": "r²SCAN, with Löwdin's projections of the states", "program": "our DFT code", "known_error": "In our tests on 61 crystals, our DFT code and VASP agreed within 0.05 eV on a centre and 1 point on a share nine times in ten, but another choice of orbitals often changes a share by 10 to 60% of itself, and typically moves a centre by 0.1 eV, or by 0.3 for an early metal's d and 0.7 for a metal's p."}, "notes": ["Our DFT code projects the states on free atoms' orbitals, made orthogonal by Löwdin's method, and our own script averages over energy, so counts and shares are approximate.", "A shell's centre is the mean energy of the middle 80% of its filled states, over all its element's atoms, and its marks are the means around their 10% and 90% points. Its count includes its share of the bonds, so a formally empty shell has one too.", "Energies are from the valence-band top, and states are counted down to −12 eV, or −17 for Bi 6s, Bi 6p and Se 4p. A shell may have gaps between its marks, so its centre is a mean and needn't be a level. Weight in a distant band can pull a mark far out, and the centre too.", "The shares of the highest filled and the lowest empty state are means over any states that are degenerate with them. Those within 0.3 eV can differ, since a flatter band nearby can outweigh that state.", "The rest of the states lies in shells that aren't named, such as most elements' outer s, or in no orbital, as between the atoms. Most metals' empty p shells aren't projected on, so their neighbours' counts and shares take in part of that weight.", "These states are calculated without spin–orbit coupling, which would split Bi 6p and Se 4p.", "The remaining notes are on the crystal's structure and ground state.", "r²SCAN puts Cu's and Ag's filled d levels too high, so such a compound's gap is typically 0.6 to 1.1 eV too narrow, and can close."], "caution": "The crystal's structure or ground state is in some doubt; see the notes after the results.", "values": {"filled_shells": {"Bi 6s": {"electrons_per_atom": 1.9, "centre_eV": -10.77, "lower_mark_eV": -14.0, "upper_mark_eV": -5.6}, "Bi 6p": {"electrons_per_atom": 2.4, "centre_eV": null, "lower_mark_eV": null, "upper_mark_eV": -1.1}, "Cu 3d": {"electrons_per_atom": 9.7, "centre_eV": -2.0, "lower_mark_eV": -3.6, "upper_mark_eV": -0.7}, "Pd 4d": {"electrons_per_atom": 9.0, "centre_eV": -2.96, "lower_mark_eV": -5.0, "upper_mark_eV": -1.5}, "Se 4p": {"electrons_per_atom": 4.5, "centre_eV": -3.27, "lower_mark_eV": -5.4, "upper_mark_eV": -0.7}}, "shares_within_0.3_eV_of_the_valence_band_top_percent": {"Se 4p": 52, "Cu 3d": 32, "Pd 4d": 7, "Bi 6p": 4, "Bi 6s": 1, "the rest": 5}, "shares_within_0.3_eV_of_the_conduction_band_bottom_percent": {"Se 4p": 38, "Bi 6p": 24, "Pd 4d": 19, "Cu 3d": 6, "the rest": 13}, "shares_of_the_highest_filled_state_percent": {"Se 4p": 55, "Cu 3d": 31, "Pd 4d": 8, "Bi 6p": 3, "the rest": 4}, "shares_of_the_lowest_empty_state_percent": {"Bi 6p": 29, "Se 4p": 28, "Pd 4d": 19, "Cu 3d": 5, "the rest": 19}}, "structure": {"cell": {"a": 5.125, "b": 8.054, "c": 13.437}, "sites": [["Bi", "4a", 0.0879, 0.1216, 0.1326], ["Cu", "4a", 0.0301, 0.1147, 0.4393], ["Pd", "4a", 0.0068, 0.6342, 0.7503], ["Se", "4a", 0.2284, 0.1331, 0.9124], ["Se", "4a", 0.2331, 0.6331, 0.9142], ["Se", "4a", 0.2463, 0.3822, 0.7026]], "relaxed_in": "r²SCAN", "starting_structure": "a measured one from the Crystallography Open Database"}, "ground_state": {"method": "r²SCAN", "program": "our DFT code", "energy_above_hull_meV_per_atom": 0, "magnetic_order": "none"}, "notes_on_the_results": {"notes": ["Part of Bi 6p lies far down, among the s bands, which pull its lower mark down to −9.4 eV, and can pull its centre too, which comes out at −3.57 eV, so neither is given as a value.", "The remaining notes are on the crystal's structure and ground state.", "The ground state's band edges weren't searched for again with spin–orbit coupling, so its gap with that may be too wide."]}, "run_times": {"this_property": ["Our DFT code, r²SCAN single point with density of states (24 atoms, 72 k-points, 385-point k-mesh for the density of states): 3.2 min on 16 vCPUs (AMD EPYC)."]}}